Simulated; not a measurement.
{"formula": "C6H8BaO10S2", "space_group": "P-1", "property": "Bader charges", "method": {"name": "r²SCAN+rVV10, with Bader's analysis of the density", "program": "our DFT code", "known_error": "In our tests on over 100 crystals, our DFT code's and VASP's mean charges of an element differed by 0.01 e in the median, and by about 0.3 e at most, in perchlorates, where our DFT code's match a calculation with all the electrons."}, "notes": ["Sites are numbered by element in the order of the structure's list, and are given only where an element's atoms differ by 0.05 e or more.", "A Bader charge is not an oxidation state: in a salt it's usually smaller, and in an alloy it also counts how the atoms share the space.", "Our own script averages the atoms' charges, and gives any maximum of the density on a bond between two like atoms of a non-metal or metalloid to those atoms.", "The remaining notes are on the crystal's structure and ground state.", "The gap in r²SCAN+rVV10 is typically 20 to 30% too narrow, by our tests."], "caution": "The crystal's structure or ground state is in some doubt; see the notes after the results.", "structure": {"cell": {"a": 7.097, "b": 8.781, "c": 9.233, "alpha": 84.04, "beta": 87.76, "gamma": 85.09}, "sites": [["Ba", "2i", 0.2132, 0.2927, 0.0671], ["H", "2i", 0.1195, 0.0481, 0.4461], ["H", "2i", 0.0401, 0.9116, 0.1477], ["H", "2i", 0.1693, 0.0404, 0.8344], ["H", "2i", 0.1565, 0.2735, 0.4271], ["H", "2i", 0.1738, 0.4091, 0.6322], ["H", "2i", 0.2206, 0.0898, 0.5817], ["H", "2i", 0.348, 0.6686, 0.1085], ["H", "2i", 0.3967, 0.8512, 0.5532], ["C", "2i", 0.2251, 0.5005, 0.5567], ["C", "2i", 0.2339, 0.4859, 0.4082], ["C", "2i", 0.2786, 0.634, 0.607], ["C", "2i", 0.2891, 0.608, 0.3091], ["C", "2i", 0.3477, 0.7506, 0.5124], ["C", "2i", 0.3515, 0.7371, 0.3635], ["O", "2i", 0.0836, 0.1225, 0.8675], ["O", "2i", 0.1151, 0.1219, 0.5177], ["O", "2i", 0.124, 0.8061, 0.7986], ["O", "2i", 0.1471, 0.5317, 0.8617], ["O", "2i", 0.1878, 0.3602, 0.3509], ["O", "2i", 0.2588, 0.9978, 0.2143], ["O", "2i", 0.2774, 0.5905, 0.1661], ["O", "2i", 0.4309, 0.6701, 0.8534], ["O", "2i", 0.4284, 0.0392, 0.6851], ["O", "2i", 0.5026, 0.1788, 0.8887], ["S", "2i", 0.2456, 0.6632, 0.7929], ["S", "2i", 0.4272, 0.8907, 0.2432]], "relaxed_in": "r²SCAN+rVV10", "starting_structure": "a measured one from the Crystallography Open Database"}, "values": {"mean_charges_e": {"Ba": 1.74, "H": 0.5, "C": 0.15, "O": -1.34, "S": 3.39}, "charges_of_unlike_sites_e": {"H1": 0.61, "H2": 0.62, "H3": 0.62, "H4": 0.66, "H5": 0.1, "H6": 0.64, "H7": 0.64, "H8": 0.13, "C1": 0.01, "C2": 0.62, "C3": -0.17, "C4": 0.6, "C5": 0.01, "C6": -0.18, "O1": -1.24, "O2": -1.21, "O3": -1.41, "O4": -1.44, "O5": -1.25, "O6": -1.42, "O7": -1.21, "O8": -1.42, "O9": -1.41, "O10": -1.42}, "mean_basin_volumes_Å3": {"Ba": 24.0, "H": 2.9, "C": 9.5, "O": 17.0, "S": 5.1}}, "ground_state": {"method": "r²SCAN+rVV10", "program": "our DFT code", "energy_above_hull_meV_per_atom": 148, "magnetic_order": "none"}, "notes_on_the_results": {"notes": ["The remaining notes are on the crystal's structure and ground state.", "The crystal's relaxation moved far from the starting structure."]}, "run_times": {"this_property": ["Our DFT code, r²SCAN+rVV10 single point with Bader charges (54 atoms, 72 k-points): 42 s on 16 vCPUs (AMD EPYC)."]}}